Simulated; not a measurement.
{"formula": "AlP", "space_group": "F-43m", "property": "a dopant's or impurity's charge states, levels and formation energy", "of": {"defect": "interstitial Ar"}, "series": ["Guests between the atoms in AlP (F-43m)", "Ar between the atoms in different crystals"], "results": {"r²SCAN": {"method": {"name": "r²SCAN supercell at one k-point, searched from several starting structures in PBEsol, corrected for its size, and set against HSE06's band edges, with the energies of the states that are stable or nearly so from a larger supercell of 128 atoms", "program": "VASP 6.6.1 for the supercells and the alignment of the band edges, and our DFT code for the host's permittivities, gap in HSE06 and competing phases, with our own scripts for the search, the relaxations and the size correction", "known_error": "As it's run here, against 10 measured levels of interstitials (all in Si or Ge), this method was 0.08 eV off on average, or 7% of the gap (18% at worst), where guessing mid-gap is 27% off. Any that it didn't find in the gap (2) count as at its edge. That passed our mark. The tests of the method as it's run here weren't blind: the calculation, and our rules for which values count, were refined after results on those cases had been seen, though nothing was fitted to them. Formation energies were checked only for 8 interstitial 3d metals in Si, and were 0.43 eV (16%) from measured ones on average, and mostly too low.", "formation_energies": "They are VASP's, all lowered by 0.02 eV, which is our DFT code's difference from it on single points at a charge of 0, each with its own elements. That is because VASP's PAW files here are lighter."}, "values": {"host_band_gap_in_HSE06_eV": 2.28, "stable_charges": [0], "transition_levels": [], "formation_energy_with_fermi_level_at_valence_band_top_eV": {"0": 5.52}, "formation_energy_with_fermi_level_in_mid_gap_eV": 5.52, "growth_for_these_energies": {"favours_the_defect": "most", "chemical_potentials_from_elements_at_0_K_eV": {"Ar": 0.0}, "in_equilibrium_with": ["elemental Ar"]}}, "bader_charges": {"method": "Bader's partition of r²SCAN's density in our DFT code, on VASP's structures and spins, in units of e. They are usually much smaller than formal charges.", "by_the_cell's_charge": {"0": {"guest": -0.26, "nearest_neighbours": [{"element": "Al", "count": 4, "mean_charge": 2.19, "in_the_perfect_crystal": 2.21}, {"element": "P", "count": 6, "mean_charge": -2.15, "in_the_perfect_crystal": -2.21}]}}}, "second_code": {"method": "Our DFT code repeated the stable states in r²SCAN as single points on VASP's structures and spins, with its own PAW files and its own energies of the elements. It then searched each for a lower electronic state, with the spin free and the atoms held. The structures, the band edges, any change in a larger supercell and any hydrogen-like estimate are taken from the first calculation, so those aren't checked.", "formation_energy_from_the_elements_in_mid_gap": {"VASP_eV": 5.54, "dft_eV": 5.52, "difference_as_percent": -0.4}, "search_by_charge": {"0": "It found no state more than 0.05 eV lower."}}}, "HSE06": {"method": {"name": "HSE06 supercell at one k-point, with the atoms relaxed from where r²SCAN left them after a search in PBEsol, and corrected for its size, with r²SCAN's changes of energy in a larger supercell of 128 atoms", "program": "Our DFT code, after the semilocal runs in VASP 6.6.1, with our own scripts for the search, the relaxations and the size correction", "known_error": "As it's run here, against 9 measured levels of interstitials (all in Si or Ge), this method was 0.13 eV off on average, or 12% of the gap (28% at worst), where guessing mid-gap is 26% off. Any that it didn't find in the gap (2) count as at its edge. That missed our pass mark, since it lacked over a fifth of the levels. It gave no value for 1 more. The tests of the method as it's run here weren't blind: the calculation, and our rules for which values count, were refined after results on those cases had been seen, though nothing was fitted to them."}, "values": {"host_band_gap_eV": 2.28, "stable_charges": [0], "transition_levels": []}}, "DD-RSH-CAM": {"method": {"name": "DD-RSH-CAM supercell at one k-point, with the atoms relaxed from where r²SCAN left them after a search in PBEsol, and corrected for its size, with r²SCAN's changes of energy in a larger supercell of 128 atoms", "program": "Our DFT code, after the semilocal runs in VASP 6.6.1, with our own scripts for the search, the relaxations and the size correction", "known_error": "As it's run here, against 9 measured levels of interstitials (all in Si or Ge), this method was 0.23 eV off on average, or 20% of the gap (54% at worst), and mostly too high, where guessing mid-gap is 26% off. Any that it didn't find in the gap (2) count as at its edge. That missed our pass mark, since it lacked over a fifth of the levels. It gave no value for 1 more. The tests of the method as it's run here weren't blind: the calculation, and our rules for which values count, were refined after results on those cases had been seen, though nothing was fitted to them."}, "values": {"host_band_gap_eV": 2.49, "stable_charges": [0], "transition_levels": []}}}, "agreement": "The functionals r²SCAN, HSE06 and DD-RSH-CAM agree that this defect stays neutral, with no donor or acceptor level. These results aren't independent: the hybrids start from r²SCAN's structures and spins, or from each other's, and try no other charge, and r²SCAN takes HSE06's band edges.", "formation_energy_from_the_elements_in_mid_gap": {"about": "The guest comes from its element at 0 K, and any atom that it replaces returns to its own, so no compound limits their chemical potentials. The Fermi level is in the middle of HSE06's gap, and each method has its own lowest charge there. The elements have r²SCAN's structures and magnetic orders in each method, but for weak moments and moves worth under 0.05 eV, and any change that r²SCAN found in a larger supercell is added in each. Unless it's noted otherwise, the r²SCAN and rev-vdW-DF2 values are VASP's, shifted by our DFT code's difference from it on single points in r²SCAN. The HSE06 value comes from the same code and supercells as its levels, with no dispersion forces. The rev-vdW-DF2 value comes from single points in VASP on r²SCAN's structures and spins, at each charge within 0.5 eV of the lowest in r²SCAN. HSE06's and rev-vdW-DF2's formation energies haven't been checked against measurements.", "r²SCAN": {"program": "VASP, shifted towards our DFT code", "charge": 0, "energy_eV": 5.52}, "HSE06": {"program": "our DFT code", "charge": 0, "energy_eV": 5.49, "by_charge_with_fermi_level_at_valence_band_top_eV": {"0": 5.49}}, "rev-vdW-DF2": {"program": "VASP, shifted towards our DFT code", "charge": 0, "energy_eV": 5.05}, "agreement": {"on_the_sign": "they agree", "spread_eV": 0.47, "spread_as_percent_of_the_mean_size": 9}}, "explaining_quantities": {"about": "These are for the first supercell, and the charges that came out stable, except those whose energy is only an estimate. Each functional relaxes from the last one's structure, and stops once it's predicted to gain under 8 meV more (16 in r²SCAN, after its first step), so distances may be a few hundredths of an Å off its own minimum, or still the last one's. One k-point can split bonds that should be equal, by as much as 6% for a soft centre in a narrow gap, and so a splitting of that size doesn't show a real distortion. A guest's move off its site may be false too. Orbitals are Kohn–Sham ones at the supercell's one k-point, which misses the band edges, and count from that functional's own valence-band top with no correction for the cell's charge, so they aren't transition levels. The nearest atoms needn't all be bonded.", "host_band_edges_on_r²SCAN's_structure_with_the_mean_potentials_aligned": {"r²SCAN": {"valence_band_top_eV": 0.0, "conduction_band_bottom_eV": 1.93}, "HSE06": {"valence_band_top_eV": -0.3, "conduction_band_bottom_eV": 1.98}}, "host_static_permittivity_in_r²SCAN_principal_values": [9.5, 9.5, 9.5], "r²SCAN": {"moments_and_shares": "within VASP's atomic spheres", "by_charge": {"0": {"no_atom_moved_in_this_functional": true, "nearest_atoms_Å": {"Al": [2.5, 2.51, 2.52, 2.52], "P": [2.83, 2.83, 2.84, 2.84, 2.84, 2.84]}, "largest_move_of_a_host_atom_Å": 0.14, "the_cell's_moment_μB": 0, "highest_filled_orbital": {"eV": -0.02, "percent_on_the_guest": 2}, "lowest_empty_orbital": {"eV": 2.5, "percent_on_the_guest": 1}}}}, "HSE06": {"moments_and_shares": "Hirshfeld's and Voronoi's, in our DFT code", "by_charge": {"0": {"no_atom_moved_in_this_functional": true, "nearest_atoms_Å": {"Al": [2.5, 2.51, 2.52, 2.52], "P": [2.83, 2.83, 2.84, 2.84, 2.84, 2.84]}, "largest_move_of_a_host_atom_Å": 0.14, "the_cell's_moment_μB": 0, "highest_filled_orbital": {"eV": -0.08, "percent_on_the_guest": 1}, "lowest_empty_orbital": {"eV": 2.88, "percent_on_the_guest": 1}}}}, "DD-RSH-CAM": {"moments_and_shares": "Hirshfeld's and Voronoi's, in our DFT code", "by_charge": {"0": {"nearest_atoms_Å": {"Al": [2.5, 2.5, 2.51, 2.51], "P": [2.84, 2.84, 2.84, 2.84, 2.84, 2.84]}, "largest_move_of_a_host_atom_Å": 0.13, "the_cell's_moment_μB": 0, "highest_filled_orbital": {"eV": -0.09, "percent_on_the_guest": 1}, "lowest_empty_orbital": {"eV": 3.08, "percent_on_the_guest": 1}}}}}, "structure": {"host": {"relaxed_in": "r²SCAN", "relaxed_by": "our DFT code", "cell": {"a": 5.478}, "sites": [["Al", "4a", 0, 0, 0], ["P", "4c", 0.25, 0.25, 0.25]], "starting_structure": "a measured one from the Crystallography Open Database"}, "defect_in_r²SCAN": {"supercell_vectors_Å": [[-8.218, 0.0, 8.218], [0.0, 8.218, 8.218], [-8.218, 8.218, 0.0]], "the_16_nearest_atoms_from_the_guest_by_charge_Å": {"0": [["Al", 1.45, 1.45, 1.45], ["Al", -1.45, 1.45, -1.45], ["Al", -1.45, -1.46, 1.45], ["Al", 1.45, -1.46, -1.46], ["P", 2.83, 0.0, 0.0], ["P", 0.0, 0.0, 2.83], ["P", -2.84, 0.0, 0.0], ["P", 0.0, -2.84, 0.0], ["P", 0.0, 0.0, -2.84], ["P", 0.0, 2.84, 0.0], ["Al", 1.38, 4.13, -1.38], ["Al", 4.13, -1.38, 1.37], ["Al", 1.38, -1.38, 4.13], ["Al", -1.38, 1.37, 4.13], ["Al", -1.38, 4.13, 1.38], ["Al", 4.13, 1.37, -1.38]]}}}, "notes": {"on all the methods": ["Charges from +2 to −2 were calculated, in a supercell of 54 atoms whose images lie 11.6 Å apart. There, at one mean-value k-point, away from Γ, VASP relaxed 36 defect structures with PBEsol, and then, with r²SCAN, the best at each charge that the defect held. A relaxation stops, often at its first step in the second functional, once it is predicted to gain under 4 meV more in the first or 8 meV in the second (16 after its first step), and that gain is counted. One that runs out of steps may have up to 50 meV left. The size correction (after Kumagai and Oba) uses a static permittivity of 9.5. Of the structures in PBEsol, 24 began from random places, at a charge of 0. An earlier best structure at each such charge was also relaxed further in PBEsol, towards a tolerance of 0.2 meV. Where PBEsol left other forms near the best there, the lowest few were relaxed in r²SCAN too. That stage found no clearly lower state that is counted.", "Only its likeliest places and some random ones were calculated, so a lower one may have been missed.", "A guest that takes a host atom's site, and leaves that atom between the others, can count as this defect too, but the search often misses such forms. The values aren't compared with those of the two as separate defects, which may cost less.", "Only the nearest neighbours are listed, so longer bonds may be left out.", "Every value leaves out spin–orbit coupling, which in r²SCAN narrows the host's gap by 0.02 eV (1%).", "The host was relaxed with its symmetry kept. On a coarser k-mesh that both codes took, VASP's gap with the supercell's PAW files differs from our DFT code's in HSE06 by +0.004 eV (+0.2%), and in DD-RSH-CAM by +0.014 eV (+0.6%).", "DD-RSH-CAM's share of exact exchange comes from the electronic permittivity in r²SCAN, and wasn't made self-consistent. Fitted to the screening in the random-phase approximation on r²SCAN's bands, its inverse range is 1.23 Å⁻¹.", "The search can still miss a lower structure. In 91 settled defects of a random sample, twelve further random starting structures at each charge that they held lowered the least energy at some Fermi level by over 0.1 eV in 11, in r²SCAN's first supercell. The median of those falls was 0.4 eV (17% of the gap), and the largest 1.9 eV. Counting unstable charges too, 27 of 424 states fell by over 0.1 eV. This record's search had one more round than was tested there, and how often that still misses a structure wasn't measured.", "To scale any error here, 0.1 eV is 4.4% of this crystal's gap in HSE06. The tests and other runs of ours that the methods' notes cite mostly used earlier builds of the programs."], "on r²SCAN": ["Aligned by the mean electrostatic potential, HSE06's valence-band top lies 0.30 eV below r²SCAN's, and its conduction-band bottom 0.05 eV above r²SCAN's, whose gap is 1.93 eV with the supercell's settings. Unless it is said below, a deep level stays put while those edges move, so its depth changes by that edge's shift.", "With r²SCAN, VASP also relaxed the states that are stable or nearly so in a larger supercell, of 128 atoms whose images lie 15.5 Å apart, and corrected them likewise. That changed their energies by −0.08 eV at 0. The results include those changes, while the structures are the first cell's. Any other charge takes the change of the nearest one that was repeated. Counting from the valence-band top, the first cell alone gave no level in the gap.", "The defect is neutral at every Fermi level, with no level in the gap.", "At a charge of 0, it has 4 Al at 2.51 Å and 6 P at 2.84 Å.", "The chemical potentials rest on energies at 0 K in r²SCAN, by our DFT code, of the elements, the host and any competing phases, each relaxed within its symmetry and searched for lower magnetic states in small cells. Those phases were picked from lists of known and predicted crystals by earlier calculations and learned potentials' estimates, so one may have been missed. Unmeasured cells that seem to be only the host with a little of the guest weren't counted."], "on HSE06": ["Our DFT code then relaxed the perfect cell and one of the defect's structures in HSE06, on the same lattice. The perfect cell's atoms hardly moved. The valence-band top is the perfect cell's highest level, moved by HSE06's step from its k-point to the true top, and the gap of 2.3 eV is HSE06's by our DFT code.", "At each structure's end our DFT code searched for a lower electronic state, with the net spin free. The atoms were held in that search, so it can miss a state that is lower only once they have moved. For the states that count it found none more than 0.03 eV lower.", "With r²SCAN, VASP also relaxed the states that are stable or nearly so in a larger supercell, of 128 atoms whose images lie 15.5 Å apart, and corrected them likewise. That changed their energies by −0.08 eV at 0. HSE06 wasn't run in that cell, and its energies at those charges are given the same changes. Any other charge takes the change of the nearest one that was repeated.", "The defect is neutral at every Fermi level, with no level found in the gap. No positive state was found to be stable in the gap. No negative state was found to be stable in the gap.", "Counting from the valence-band top, the study from r²SCAN's energies, in the same gap, has no level in the gap.", "At a charge of 0, it has 4 Al at 2.51 Å and 6 P at 2.84 Å.", "The defect's own relaxation in HSE06 gained 0.00 eV at 0."], "on DD-RSH-CAM": ["Our DFT code then relaxed the perfect cell and one of the defect's structures in DD-RSH-CAM, on the same lattice. The perfect cell's atoms hardly moved. The valence-band top is the perfect cell's highest level, moved by DD-RSH-CAM's step from its k-point to the true top, and the gap of 2.5 eV is DD-RSH-CAM's by our DFT code. DD-RSH-CAM's share of exact exchange falls from 100% at short range to 14% at long range, which is the inverse of the crystal's electronic permittivity, and is half way between at 0.4 Å.", "At each structure's end our DFT code searched for a lower electronic state, with the net spin free. The atoms were held in that search, so it can miss a state that is lower only once they have moved. For the states that count it found none more than 0.03 eV lower.", "With r²SCAN, VASP also relaxed the states that are stable or nearly so in a larger supercell, of 128 atoms whose images lie 15.5 Å apart, and corrected them likewise. That changed their energies by −0.08 eV at 0. DD-RSH-CAM wasn't run in that cell, and its energies at those charges are given the same changes. Any other charge takes the change of the nearest one that was repeated.", "The defect is neutral at every Fermi level, with no level found in the gap. No positive state was found to be stable in the gap. No negative state was found to be stable in the gap.", "Counting from the valence-band top, the study from r²SCAN's energies, in HSE06's gap of 2.3 eV, has no level in the gap.", "At a charge of 0, it has 4 Al at 2.50 Å and 6 P at 2.84 Å.", "The defect's own relaxation in DD-RSH-CAM gained 0.00 eV at 0."]}, "run_times": ["HSE06 single point, with a search for lower states, in our DFT code (54 atoms): 373 s on 8 vCPUs (Intel Xeon).", "HSE06 relaxation, with a search for lower states, in our DFT code, 2 runs (54 to 55 atoms): 53 to 92 s each on 8 vCPUs (AMD EPYC, Intel Xeon).", "HSE06 band edges of the host in our DFT code (2 atoms): 23 s on 16 vCPUs (Intel Xeon).", "DD-RSH-CAM single point, with a search for lower states, in our DFT code (54 atoms): 457 s on 8 vCPUs (Intel Xeon).", "DD-RSH-CAM relaxation, with a search for lower states, in our DFT code, 2 runs (54 to 55 atoms): 153 to 278 s each on 8 vCPUs (Intel Xeon).", "DD-RSH-CAM band edges of the host in our DFT code (2 atoms): 28 s on 16 vCPUs (Intel Xeon).", "HSE06 single point of a reference in our DFT code (1 atoms): 5 s on 8 vCPUs (AMD EPYC).", "r²SCAN single point, with a search for lower states, in our DFT code, 2 runs (54 to 55 atoms): 15 to 28 s each on 8 vCPUs (AMD EPYC, Intel Xeon).", "r²SCAN single point of a reference in our DFT code (1 atoms): 3 s on 8 vCPUs (AMD EPYC)."]}